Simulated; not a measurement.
{"formula": "Li4Fe2O5", "space_group": "Cmmm", "property": "effective masses", "method": {"name": "r²SCAN+U without spin–orbit coupling or phonons, as the bare bands' conductivity masses, averaged over each edge's carriers at 300 K", "program": "The DFT code and BoltzTraP2 26.3.1"}, "notes": ["A carrier's mass is the harmonic mean over directions.", "The distance to the next band is the least at one k-point, among the states within 0.1 eV of the edge.", "The masses are averaged over magnetic domains.", "The moments are held in their order, which a real crystal may have lost at 300 K. Another order, even of nearly the same energy, can halve or double a heavy mass.", "Values are capped at 50 mₑ. A heavier mass is only rough, and the interpolation's noise can make it far too light.", "These masses can depend strongly on the U, and with the same U two codes differed by a quarter in one of our tests. Real carriers in such a crystal may hop as small polarons, which are left out.", "The remaining notes are on the crystal's structure and ground state.", "In our tests on oxides, the gap in r²SCAN with a U missed measured ones by 0.5 eV on average, and was about as often too wide as too narrow.", "r²SCAN+U can choose the wrong magnetic order, or give one to a crystal that really has none."], "caution": "Some of these results are doubtful; see the notes after them.", "structure": {"cell": {"a": 4.028, "b": 12.453, "c": 4.037}, "sites": [["Li", "2a", 0, 0, 0], ["Li", "2c", 0.5, 0, 0.5], ["Li", "4i", 0, 0.3137, 0], ["Fe", "4j", 0, 0.1582, 0.5], ["O", "2d", 0, 0, 0.5], ["O", "4i", 0, 0.1557, 0], ["O", "4j", 0, 0.3305, 0.5]], "relaxed_in": "r²SCAN+U (U = 2.5 eV on Fe)", "starting_structure": "a calculated one from the Open Quantum Materials Database"}, "values": {"electron_mass_mₑ": 8.2, "electron_masses_by_direction_mₑ": {"along b": 5.2, "along a": 6.2, "along c": "over 50"}, "electron_density_of_states_mass_mₑ": 16, "effective_density_of_conduction_states_at_300_K_per_cm3": 1.6e+21, "distance_to_the_next_conduction_band_of_its_spin_eV": 0.08, "hole_mass_mₑ": 0.79, "hole_masses_by_direction_mₑ": {"along c": 0.45, "along a": 0.65, "along b": 32}, "hole_density_of_states_mass_mₑ": 2.7, "effective_density_of_valence_states_at_300_K_per_cm3": 1.1e+20, "distance_to_the_next_valence_band_of_its_spin_eV": 0.18}, "ground_state": {"method": "r²SCAN+U", "program": "dft", "energy_above_hull_meV_per_atom": 26, "magnetic_order": "antiferromagnetic"}, "notes_on_the_results": {"notes": ["Electrons: 5.18 mₑ along b, 6.15 along a and 100 along c, with a harmonic mean of 8.20. Their density-of-states mass, with all bands and valleys, is 15.7 mₑ. At the edge's own wavevector, the next band of its spin lies 0.25 eV higher. Among the states within 0.1 eV of the edge, that vertical distance falls to about 0.08 eV.", "The magnetic cell is twice as large as the crystal's primitive cell. That folds the bands, so the next band can be the same one, brought from another wavevector."], "on_the_method": {"known_error": "We have no test on magnets or on bands as narrow as its electrons', whose masses depend strongly on the functional and the U, and whose real carriers often hop as small polarons."}}, "run_times": {"this_property": ["r²SCAN+U single point with band energies, 6 runs (22 atoms, 245 k-points, spin-polarised): from 13 s (bands at 1 k-point) to 49 s (bands at 320 k-points) on 16 vCPUs (Intel Xeon), summing to 3.2 min.", "BoltzTraP2, band interpolation and Boltzmann transport (22 atoms, 18 bands, 590 irreducible k-points): 11 s on 4 vCPUs (AMD EPYC).", "Together these used 52 vCPU-minutes."]}}